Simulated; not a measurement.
{"formula": "CuCdAlTe3", "space_group": "Cm", "property": "electronic permittivity and Born charges", "method": {"name": "HSE06 perturbation theory, with the ions held, on the structure from r²SCAN+rVV10", "program": "dft", "known_error": "In our tests of HSE06 on 19 crystals without moments, the electronic permittivity was typically 2% from the measured one, and at worst 35% too low."}, "notes": ["Those differ slightly, which adds to the error of any difference between the runs, and can by itself fail a check.", "The indices and the reflectance, at normal incidence, hold well below the gap and above the vibrations, and the polarisability is by Clausius and Mossotti's relation. A single permittivity is a mean over directions, and the single index and the reflectance follow from the mean electronic permittivity. The principal indices are listed lowest first, and the birefringence is their spread.", "Tensors have x along a and y in the plane of a and b, and a Born tensor is that of the atom at its site's listed position, with a row for each direction of the field. An element's sites are numbered in the structure's order.", "The structure's stability wasn't tested in HSE06.", "The values leave out spin–orbit coupling.", "The remaining notes are on the crystal's structure and ground state.", "r²SCAN+rVV10 puts Cu's and Ag's filled d levels too high, so such a compound's gap is typically 0.6 to 1.1 eV too narrow, and can close."], "caution": "Some of these results are doubtful; see the notes after them.", "structure": {"cell": {"a": 14.451, "b": 4.342, "c": 6.21, "beta": 115.33}, "sites": [["Cu", "2a", 0, 0, 0], ["Cd", "2a", 0.3326, 0, 0.3168], ["Al", "2a", 0.6598, 0, 0.6341], ["Te", "2a", 0.1513, 0, 0.8802], ["Te", "2a", 0.5046, 0, 0.2199], ["Te", "2a", 0.8347, 0, 0.606]], "relaxed_in": "r²SCAN+rVV10", "starting_structure": "a calculated one, made by putting other elements into a structure from the Materials Project or the Crystallography Open Database and relaxing it with the learned potential PET-OMat"}, "values": {"electronic_permittivity": 7.69, "refractive_index": 2.77, "principal_refractive_indices": [2.739, 2.782, 2.796], "birefringence": 0.057, "reflectance_below_the_gap": 0.221, "electronic_polarisability_Å3_per_formula_unit": 29.0, "electronic_permittivity_tensor": [[7.78, 0, -0.04], [0, 7.5, 0], [-0.04, 0, 7.78]], "born_charges_e": [{"site": "Cu", "mean": 0.85, "tensor": [[0.85, 0, -0.03], [0, 0.83, 0], [0.04, 0, 0.87]]}, {"site": "Cd", "mean": 2.18, "tensor": [[2.22, 0, -0.21], [0, 2.05, 0], [0.07, 0, 2.25]]}, {"site": "Al", "mean": 2.41, "tensor": [[2.41, 0, 0.29], [0, 2.59, 0], [-0.06, 0, 2.21]]}, {"site": "Te1", "mean": -1.86, "tensor": [[-1.27, 0, -0.13], [0, -2.34, 0], [-0.14, 0, -1.97]]}, {"site": "Te2", "mean": -1.66, "tensor": [[-2.01, 0, -0.27], [0, -1.23, 0], [-0.23, 0, -1.75]]}, {"site": "Te3", "mean": -1.91, "tensor": [[-2.2, 0, 0.35], [0, -1.91, 0], [0.32, 0, -1.61]]}]}, "ground_state": {"method": "r²SCAN+rVV10", "program": "dft", "energy_above_hull_meV_per_atom": 16, "magnetic_order": "none"}, "notes_on_the_results": {"notes": ["The field's k-mesh was a little too coarse. So HSE06's response is corrected by two thirds of the change that r²SCAN shows from that mesh to a converged one, since HSE06's electronic permittivity changed by about that share in our tests. Uncorrected, the mean electronic permittivity is 7.60.", "Where the gap without exact exchange is narrow or closed, as it is here, HSE06's electronic permittivity can be far off."]}, "run_times": {"this_property": ["HSE06 single point (6 atoms, 48 k-points): 27 s on 16 vCPUs (AMD EPYC).", "HSE06 DFPT permittivity and Born charges with their ground state (6 atoms, 48 k-points): 12 min on 16 vCPUs (AMD EPYC).", "HSE06 DFPT permittivity and Born charges with their ground state (6 atoms, 225 k-points): 2.0 h on 32 vCPUs (AMD EPYC).", "r²SCAN DFPT permittivity and Born charges with their ground state (6 atoms, 48 k-points): 1.7 min on 4 vCPUs (AMD EPYC).", "r²SCAN DFPT permittivity and Born charges with their ground state (6 atoms, 225 k-points): 4.8 min on 16 vCPUs (AMD EPYC).", "r²SCAN DFPT permittivity and Born charges with their ground state (6 atoms, 135 k-points, further k-points of its own for the field's response): 32 s on 16 vCPUs (AMD EPYC).", "Together these used 70 vCPU-hours."]}}